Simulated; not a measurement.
{"formula": "Ra3Fe2O8", "space_group": "R-3m", "property": "magnetic ground state among collinear orders", "method": {"name": "r²SCAN+U (U = 2.5 eV on Fe)", "program": "dft", "known_error": "On oxides and halides with a U in our tests, it told rightly whether a magnet has a net moment or is an antiferromagnet in 158 of 184, missed measured ordered moments by 0.3 μB on average, and gave an order to 10 of 11 that really have none."}, "notes": ["The moments are spins alone, and a site's is that within a sphere whose radius is about 0.4 of its atom's shortest bond.", "A label such as O1 counts that element's sites, in the structure's order.", "The values with spin–orbit coupling rest on a further run, with no atom moved and the spins started along c. All the others leave it out.", "Nearly all the compounds of Ra from which the hull is built are copies of like elements' compounds, so a missing competing phase is likelier than usual.", "In our tests on oxides, the gap in r²SCAN with a U missed measured ones by 0.5 eV on average, and was about as often too wide as too narrow."], "caution": "Some of these results are doubtful; see the notes after them.", "structure": {"cell": {"a": 5.754, "c": 22.649}, "sites": [["Ra", "3a", 0, 0, 0], ["Ra", "6c", 0, 0, 0.2078], ["Fe", "6c", 0, 0, 0.4038], ["O", "6c", 0, 0, 0.3267], ["O", "18h", 0.1574, 0.8426, 0.5663]], "relaxed_in": "r²SCAN+U (U = 2.5 eV on Fe)", "starting_structure": "a guess, made by putting other elements into another crystal's structure, with its cell estimated from like compounds, by learned potentials and a fit to DFT's volumes"}, "values": {"magnetic_order": "antiferromagnetic", "kind_of_order_is_decided_in_this_method": true, "net_moment_μB_per_formula_unit": 0.0, "site_moments_μB": {"Fe": [2.36, -2.36], "O1": [0.14, -0.14], "O2": [0.03, -0.03]}, "with_spin_orbit": {"sizes_of_spin_moments_μB": {"Fe": 2.36}}, "without_it_on_the_same_k_points": {"sizes_of_spin_moments_μB": {"Fe": 2.36}}, "list_of_orders": [{"order": "the ground state's order (spins opposed in all of the Fe–Fe pairs at 4.36 Å and all at 4.61 Å)", "energy_meV_per_magnetic_atom": -1.0}, {"order": "parallel spins", "energy_meV_per_magnetic_atom": 0}, {"order": "spins opposed in all of the Fe–Fe pairs at 4.36 Å and 2/3 at 4.61 Å", "energy_meV_per_magnetic_atom": 2.5}, {"order": "spins opposed in none of the Fe–Fe pairs at 4.36 Å and 1/3 at 4.61 Å", "energy_meV_per_magnetic_atom": 4.7}]}, "ground_state": {"method": "r²SCAN+U", "program": "dft", "energy_above_hull_meV_per_atom": 99}, "notes_on_the_results": {"notes": ["By their coarse meshes of k-points, the list's energies can be several meV off.", "Spins are opposed in all of the Fe–Fe pairs at 4.36 Å and in all at 4.61 Å. The spins form alternating (001) layers, 3.2 to 4.4 Å apart.", "This is the lowest state found from 15 collinear starts. The list's distances and energies, per Fe, are from rougher runs with fewer k-points, on the structure relaxed from parallel spins. With the full k-points, and relaxed only where that promised a gain, this state lies 1.0 meV per Fe below parallel spins. Relaxing this order promised next to no gain, so its structure is the one to which the parallel start relaxed. The list leaves out further states, from +6.4 up.", "The electrons with a U may settle in several states, and this is the lowest that a search found in this cell."]}}